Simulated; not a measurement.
{"formula": "K4U5O15(TeO3)2", "space_group": "P-1", "property": "refractive index and optical absorption", "method": {"name": "r²SCAN by independent particles, moved to HSE06's gap, without excitons, local fields, phonons or spin–orbit coupling", "program": "dft", "known_error": "In our tests on 54 crystals with direct gaps over 1.2 eV, it missed the refractive index measured below the gap by 3% on average, while Abbe numbers were about a quarter too high, and absorption near the edge was often only half the measured."}, "notes": ["The onsets share the error of HSE06's gap.", "The remaining notes are on the crystal's structure and ground state.", "Where empty 5f levels set the gap, that in r²SCAN can be far narrower than a hybrid functional's, and we haven't tested it against measurement.", "With spin–orbit coupling a gap in r²SCAN is usually too narrow, so it needn't be nearer the real one than the gap without."], "caution": "Some of these results are doubtful; see the notes after them.", "structure": {"cell": {"a": 6.952, "b": 7.137, "c": 11.455, "alpha": 99.78, "beta": 94.39, "gamma": 100.15}, "sites": [["K", "2i", 0.3017, 0.1604, 0.7332], ["K", "2i", 0.4379, 0.7059, 0.9157], ["U", "1a", 0, 0, 0], ["U", "2i", 0.126, 0.5696, 0.1803], ["U", "2i", 0.2241, 0.1242, 0.3153], ["Te", "2i", 0.3189, 0.6821, 0.4846], ["O", "1c", 0, 0.5, 0], ["O", "2i", 0.0089, 0.8707, 0.6235], ["O", "2i", 0.0832, 0.8755, 0.1625], ["O", "2i", 0.1164, 0.4738, 0.7649], ["O", "2i", 0.1319, 0.2468, 0.1514], ["O", "2i", 0.2367, 0.8249, 0.3738], ["O", "2i", 0.2477, 0.0089, 0.9513], ["O", "2i", 0.2926, 0.4715, 0.3571], ["O", "2i", 0.3765, 0.6163, 0.1331], ["O", "2i", 0.4115, 0.2292, 0.5094], ["O", "2i", 0.468, 0.1231, 0.266]], "relaxed_in": "r²SCAN", "starting_structure": "a calculated one from the Materials Project"}, "values": {"refractive_index_at_long_wavelengths": 1.89, "electronic_permittivity": 3.56, "refractive_index_at_589_nm": 1.93, "refractive_index_at_589_nm_by_polarisation": {"at 31° from b": 1.9, "at 45° from c": 1.93, "at 29° from a": 1.97}, "birefringence_at_long_wavelengths": 0.082, "birefringence_at_589_nm": 0.075, "abbe_number": 25, "onset_of_direct_absorption_at_1_per_μm_eV": 3.86, "onset_above_band_gap_eV": 0.07, "onset_of_direct_absorption_at_10_per_μm_eV": 4.65, "direct_absorption_at_589_nm_per_μm": 0, "efficiency_of_an_ideal_solar_cell_0.5_μm_thick_by_direct_absorption_percent": 0.2}, "ground_state": {"method": "r²SCAN", "program": "dft", "energy_above_hull_meV_per_atom": 0, "magnetic_order": "none"}, "notes_on_the_results": {"notes": ["Every transition is moved up by 1.72 eV, which makes the least direct gap 3.80 eV, as in HSE06. The band gap in HSE06 is 3.78 eV, and without phonons nothing is absorbed between the two.", "The transition across r²SCAN's least direct gap, at Γ, is forbidden or nearly so: its Kane energy 2|p|²/m is under 0.01 eV. No transition at that point up to 3.0 eV higher has a mean Kane energy of 1 eV.", "Some polarisation reaches 1 per μm at 3.83 eV, and at 4.85 eV all of them do, a spread of 1.02 eV. The first polarisation lies at 22° from c and the last at 22° from a, 86° apart.", "Up to 11 eV, the mean ε₂, smoothed by 0.1 eV, has peaks of 3.3 at 4.9 eV and 3.3 at 8.8 eV.", "With an empty 5f shell, the real absorption can begin far under HSE06's gap. UO₃'s begins about 1 eV under it (Wei et al., Chem. Sci. 16, 6744, 2025), and uranyl salts absorb from 2.5 eV (Skrodzki et al., Sci. Rep. 8, 11629, 2018), though our HSE06 gives UO₂F₂ a gap of 5.0 eV. If p, d or f levels of uranium and Te form a band edge, spin–orbit coupling mixes them, which can brighten a weak or forbidden transition, though not one that parity forbids, and can shrink the spread between polarisations. r²SCAN misplaces the f levels of uranium, so the transitions from or to them are unreliable.", "Spin–orbit coupling, which is left out, narrows the least direct gap by 0.36 eV, and may move the onsets by as much.", "A uranyl group also absorbs light from about 2.5 eV (Skrodzki et al., 2018, Sci. Rep. 8, 11629), by an excitation within the group, which a band gap leaves out.", "The remaining notes are on the crystal's structure and ground state.", "The ground state's band edges weren't searched for again with spin–orbit coupling, so its gap with that may be too wide."]}, "run_times": {"this_property": ["HSE06 single point with band energies (32 atoms, 18 k-points, bands at 6 k-points): 5.8 min on 32 vCPUs (AMD EPYC).", "r²SCAN single point with independent-particle optics (32 atoms, 36 k-points, 18-point k-mesh for the optics, 302 bands, k·p interpolation between the k-points): 56 s on 16 vCPUs (AMD EPYC).", "r²SCAN single point with independent-particle optics (32 atoms, 36 k-points, 1 k-point for the optics, 109 empty bands): 41 s on 16 vCPUs (AMD EPYC).", "Together these used 3.6 vCPU-hours."]}}